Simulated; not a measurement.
{"conductor": "Mo (bcc)", "boundary": "Σ67 (776)[1-10] symmetric tilt boundary", "disorientation_deg": 60.5, "series": ["The resistance of grain boundaries in Mo (bcc): symmetric tilt about [1-10]", "The resistance of the Σ67 (776)[1-10] symmetric tilt boundary in cubic conductors"], "method": "Landauer transmission at zero bias between two semi-infinite perfect crystals, from plane-wave PAW DFT in our DFT code, in r²SCAN, PBEsol and LAK (the meta-GGA of Lebeda, Aschebrock and Kümmel), all on one structure. The junction's potential comes from a slab of 178 atoms, with about 15 Å or more of each crystal, k-points that span 38 Å or more, a Gaussian smearing of 0.1 eV and no search for lower electronic states. The program then solved that slab again with Fermi–Dirac occupations at 300 K, on k-points that it chose for an error of 1% in the resistance (126 inequivalent ones in r²SCAN, where the table of runs counts the first run's). Each crystal's potential comes from a bulk run of its own. The plane waves fade out smoothly around 450 eV in r²SCAN, 300 eV in PBEsol and 570 eV in LAK. The conductance per area, G, is averaged over the electrons' energies at 300 K, with the atoms at rest, and is summed over 620 inequivalent k-points in r²SCAN, which the program refined. With G₁ and G₂ the perfect crystals' ballistic conductances, the specific resistance is 1/G − (1/G₁ + 1/G₂)/2, a formula that takes the arriving electrons' directions to be randomised. 1 fΩ m² is 10⁻¹⁵ Ω m².", "structure_found_by": "The clean boundary is flat, ordered and at 0 K. 1,013 trials on interatomic potentials, ranked by the learned potential PET-MAD, proposed its forms. r²SCAN relaxed the best in a periodic bicrystal, whose boundaries are about 13 Å apart, and this is the lowest that ended soundly, or the simplest that ties with it. It was then set between two perfect crystals at r²SCAN's lattice, which were held at the offset of that bicrystal's grains, and r²SCAN relaxed the 19 Å between them again, in a slab with about 7 Å or more of each.", "tests": "On 15 ordered grain boundaries in 11 conductors, 25 Å of each crystal in the slab changed the resistance by at most 0.5%. Relaxing a region about 10 Å thicker around each of those boundaries changed its resistance by at most 2%. As a second code, SIESTA with TBtrans repeated 200 of our smaller ordered boundaries in PBEsol, on the same structures and by the same formula. Of those, 95 had a guest, and 183 were drawn at random. It gave no result on 2 more. Our DFT code's whole resistance differed from SIESTA's by a median 1.3%, and by at most 20%.", "lab_check": "This method missed its lab check. As a share of what measured polycrystals show for each boundary crossed, which is itself uncertain by up to twofold, the median resistance of clean coincidence boundaries was about 90% in Al, 20% in Cu and 20% in Ni. Against less certain measurements it was about 50% in Au and 80% in Mo. Aluminium's coherent twin resisted 9 times as much as in its one measurement, in each of two programs. Earlier studies by this method missed too, as real boundaries in bulk metals resisted more than the calculated ones.", "doubts": ["Some of these results are doubtful; see the notes after them."], "results": {"r²SCAN": {"specific_resistance_fOhm_m2": 0.779, "conductance_per_fOhm_m2": 0.6231, "perfect_crystal's_ballistic_conductance_per_fOhm_m2": 1.21, "percent_of_channels_reflected": 48.5, "program's_estimate_of_the_k_sum's_error_in_the_conductance_percent": 0.8}, "PBEsol": {"specific_resistance_fOhm_m2": 0.745, "conductance_per_fOhm_m2": 0.6482, "perfect_crystal's_ballistic_conductance_per_fOhm_m2": 1.25, "percent_of_channels_reflected": 48.3, "program's_estimate_of_the_k_sum's_error_in_the_conductance_percent": 0.8}, "LAK": {"specific_resistance_fOhm_m2": 0.823, "conductance_per_fOhm_m2": 0.5944, "perfect_crystal's_ballistic_conductance_per_fOhm_m2": 1.16, "percent_of_channels_reflected": 48.9, "program's_estimate_of_the_k_sum's_error_in_the_conductance_percent": 0.8}}, "range_across_methods_as_percent_of_their_mean": 9.9, "resistivity_that_one_such_boundary_across_a_line_every_10_nm_would_add_uOhm_cm": {"r²SCAN": 7.79, "PBEsol": 7.45, "LAK": 8.23}, "copper_calculated_likewise": {"boundary": "Σ5 (210)[001] symmetric tilt boundary", "specific_resistance_fOhm_m2": {"r²SCAN": 0.142, "PBEsol": 0.14, "LAK": 0.146}, "this_boundary's_over_that": {"r²SCAN": 5.5, "PBEsol": 5.3, "LAK": 5.6}}, "the_boundary": {"about": "In r²SCAN, for the clean boundary in the periodic bicrystal. A bond joins atoms within 3.8 Å. An atom is disturbed if its neighbours lie, as a root mean square, over a tenth of the shortest bond from their places in either grain.", "lattice_constants_A": [3.151, 3.151, 3.151], "energy_J_m2": 2.127, "excess_volume_A3_per_A2": 0.28, "repeat's_area_A2": 57.5, "the_boundary's_plane_is": "no mirror or glide plane", "disturbed_atoms_per_nm2": 27.8, "net_bonds_missing_per_nm2": 17.4, "shortest_distances_A": {"bicrystal": {"Mo–Mo": 2.4}, "bulk": {"Mo–Mo": 2.73}}}, "its_electrons": {"method": "r²SCAN", "percent_reflected_at_0.15_eV_below_the_Fermi_level_at_it_and_0.15_eV_above": [46, 49, 51], "least_and_most_Bader_charge_e": {"between_the_crystals": {"Mo": [-0.21, 0.14]}, "in_the_lower_crystal": {"Mo": 0.01}}}, "structure": {"repeat_in_the_plane_A": [[4.4559, 0.0, 0.0], [0.0, 12.8951, 0.0]], "lower_crystal": {"fills_the_heights_below_A": 3.404, "vectors_A": [[-4.4559, 0.0, 0.0], [0.0, -12.8951, 0.0], [2.2279, 3.8493, 0.2722]], "atoms_A": [["Mo", 2.119, 7.747, 6.262]]}, "atoms_between_A": [["Mo", 2.118, 7.932, 3.546], ["Mo", 4.346, 11.785, 3.812], ["Mo", 2.118, 2.744, 4.088], ["Mo", 4.347, 6.591, 4.367], ["Mo", 2.118, 10.438, 4.623], ["Mo", 4.347, 1.393, 4.895], ["Mo", 2.119, 5.245, 5.17], ["Mo", 4.346, 9.095, 5.448], ["Mo", 2.119, 0.047, 5.704], ["Mo", 4.347, 3.897, 5.988], ["Mo", 2.118, 7.75, 6.271], ["Mo", 4.344, 11.588, 6.528], ["Mo", 2.118, 2.554, 6.8], ["Mo", 4.346, 6.396, 7.073], ["Mo", 2.115, 10.242, 7.355], ["Mo", 4.347, 1.208, 7.62], ["Mo", 2.12, 5.058, 7.907], ["Mo", 4.348, 8.895, 8.182], ["Mo", 2.117, 12.745, 8.396], ["Mo", 4.35, 3.696, 8.721], ["Mo", 2.117, 7.566, 8.994], ["Mo", 4.337, 11.39, 9.25], ["Mo", 2.128, 2.368, 9.526], ["Mo", 4.352, 6.203, 9.783], ["Mo", 2.123, 10.048, 10.098], ["Mo", 4.344, 1.019, 10.348], ["Mo", 2.119, 4.838, 10.61], ["Mo", 4.343, 8.723, 10.862], ["Mo", 2.101, 12.554, 10.94], ["Mo", 4.374, 3.452, 11.513], ["Mo", 2.133, 7.438, 11.838], ["Mo", 4.447, 11.176, 12.121], ["Mo", 2.165, 2.191, 12.153], ["Mo", 4.35, 5.987, 12.266], ["Mo", 2.334, 12.435, 13.326], ["Mo", 0.062, 8.639, 13.44], ["Mo", 2.236, 4.728, 13.472], ["Mo", 0.095, 0.991, 13.755], ["Mo", 2.31, 9.899, 14.079], ["Mo", 0.127, 6.106, 14.653], ["Mo", 2.341, 2.276, 14.731], ["Mo", 0.109, 11.286, 14.983], ["Mo", 2.34, 7.466, 15.244], ["Mo", 0.105, 3.6, 15.495], ["Mo", 2.332, 12.65, 15.809], ["Mo", 0.1, 8.816, 16.066], ["Mo", 2.347, 4.942, 16.343], ["Mo", 0.111, 1.119, 16.598], ["Mo", 2.334, 10.143, 16.872], ["Mo", 0.11, 6.297, 17.197], ["Mo", 2.336, 2.447, 17.411], ["Mo", 0.108, 11.505, 17.686], ["Mo", 2.336, 7.655, 17.973], ["Mo", 0.113, 3.794, 18.238], ["Mo", 2.338, 12.844, 18.52], ["Mo", 0.11, 9.002, 18.792], ["Mo", 2.339, 5.14, 19.064], ["Mo", 0.11, 1.302, 19.321], ["Mo", 2.337, 10.344, 19.605], ["Mo", 0.109, 6.494, 19.888], ["Mo", 2.338, 2.647, 20.145], ["Mo", 0.109, 11.693, 20.422], ["Mo", 2.337, 7.841, 20.697], ["Mo", 0.11, 3.99, 20.97], ["Mo", 2.337, 0.144, 21.225], ["Mo", 0.11, 9.192, 21.504], ["Mo", 2.338, 5.338, 21.78], ["Mo", 0.11, 1.484, 22.046]], "upper_crystal": {"fills_the_heights_above_A": 22.188, "vectors_A": [[4.4559, 0.0, 0.0], [0.0, 12.8951, 0.0], [-2.2279, -3.8493, 0.2722]], "atoms_A": [["Mo", 2.337, 5.148, 19.058]]}}, "notes_on_the_results": {"doubts": ["In the transmission's longer slab r²SCAN leaves a force of 0.14 eV/Å on a relaxed atom."]}, "run_times": ["r²SCAN relaxation between two leads, in our DFT code (120 atoms): 17 s on one H200.", "r²SCAN transmission in our DFT code (178 atoms): 726 s on one H200.", "PBEsol transmission in our DFT code (178 atoms): 575 s on one H200.", "LAK transmission in our DFT code (178 atoms): 3,050 s on one H200."]}